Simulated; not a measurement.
{"formula": "Ti3ON", "space_group": "R3c", "property": "plasma frequency and Fermi velocity", "method": {"name": "r²SCAN", "program": "The DFT code and BoltzTraP2 26.3.1", "known_error": "In our tests on 28 metals, its plasma frequencies missed the measured ones by 13% in the median and were mostly too high, most of all in the magnets Fe and FeSn, at 1.7 and 2.6 times the measured."}, "notes": ["BoltzTraP2 interpolated the bands from 580 irreducible k-points. The sums over the Fermi surface are at 300 K, without spin–orbit coupling. The plasma frequency is Drude's, unscreened. All electrons are taken to have one mean free path λ, which isn't calculated. Correlations that make electrons heavier are left out."], "structure": {"cell": {"a": 5.161, "c": 14.45}, "sites": [["Ti", "18b", 0.0033, 0.3291, 0], ["O", "6a", 0, 0, 0.0903], ["N", "6a", 0, 0, 0.4115]], "relaxed_in": "r²SCAN", "starting_structure": "a calculated one from the Alexandria database"}, "values": {"plasma_frequency_eV": 3.03, "rms_fermi_velocity_1e5_m_per_s": 2.6, "resistivity_times_mean_free_path_1e-16_ohm_m2": 14.9, "lowest_plasma_frequency_eV": 2.94, "highest_plasma_frequency_eV": 3.2, "resistivity_times_mean_free_path_along_best_axis_1e-16_ohm_m2": 13.3, "resistivity_times_mean_free_path_along_worst_axis_1e-16_ohm_m2": 15.8}, "ground_state": {"method": "r²SCAN", "program": "dft", "energy_above_hull_meV_per_atom": 51, "magnetic_order": "none"}, "notes_on_the_results": {"notes": ["The plasma frequency is 2.94 eV in the ab plane and 3.20 along c, with a root mean square of 3.03. On their own k-mesh, these sums have 0.58 states per eV and atom at the Fermi level.", "The resistivity times λ is 15.8 × 10⁻¹⁶ Ω m² in the ab plane and 13.3 along c, with a harmonic mean of 14.9."]}, "run_times": {"this_property": ["r²SCAN single point with band energies (10 atoms, 432 k-points, bands at 85 k-points): 18 s on 4 vCPUs (AMD EPYC).", "r²SCAN single point with band energies, 4 runs (10 atoms, 432 k-points): from 11 s (bands at 198 k-points) to 19 s (bands at 580 k-points) on 16 vCPUs (AMD EPYC), summing to 57 s.", "BoltzTraP2, band interpolation and Boltzmann transport, 3 runs (10 atoms, 6 bands): from 3 s (85 irreducible k-points) to 4 s (580 irreducible k-points) on 4 vCPUs (Intel Xeon), summing to 10 s.", "Together these used 17 vCPU-minutes."]}}